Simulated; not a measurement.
{"formula": "CuCdVO4", "space_group": "Cmcm", "property": "dielectric response", "method": {"name": "r²SCAN perturbation theory, at 0 K", "program": "dft", "known_error": "In our tests against measurements, in r²SCAN, electronic permittivities over 5, in transition metals' compounds, were typically 16% too high (12 crystals), and static ones under 20 in those compounds were 13% off (10, mostly measured at room temperature)."}, "notes": ["In our tests on crystals that have gaps under 1.5 eV and no Pb or Bi, the electronic permittivity was up to 40% off.", "Our six compounds of Cu had electronic permittivities 15 to 38% too high.", "The indices and the reflectance, at normal incidence, hold well below the gap and above the vibrations, and the polarisability is by Clausius and Mossotti's relation. A single permittivity is a mean over directions, and the single index and the reflectance follow from the mean electronic permittivity. The principal indices are listed lowest first, and the birefringence is their spread.", "Tensors have x along a and y in the plane of a and b, and a Born tensor is that of the atom at its site's listed position, with a row for each direction of the field. An element's sites are numbered in the structure's order.", "The listed frequencies are harmonic, at Γ and transverse, with each degenerate set given once. Stability away from Γ wasn't calculated.", "The remaining notes are on the crystal's structure and ground state.", "r²SCAN binds monovalent Cu in oxides too weakly against divalent Cu and the metal, by about 0.1 eV for each Cu atom in our test against measurement. So it makes Cu₂O unstable against CuO and Cu, though the real one is stable.", "r²SCAN puts Cu's and Ag's filled d levels too high, so such a compound's gap is typically 0.8 to 1.5 eV too narrow, and can close."], "caution": "Some of these results are doubtful; see the notes after them.", "structure": {"cell": {"a": 5.982, "b": 8.996, "c": 6.492}, "sites": [["Cu", "4c", 0, 0.3075, 0.25], ["Cd", "4a", 0, 0, 0], ["V", "4c", 0, 0.6344, 0.25], ["O", "8f", 0, 0.2585, 0.5323], ["O", "8g", 0.2333, 0.5174, 0.25]], "relaxed_in": "r²SCAN", "starting_structure": "a measured one from the Crystallography Open Database"}, "values": {"static_permittivity": 13.3, "electronic_permittivity": 5.83, "ionic_permittivity": 7.49, "refractive_index": 2.41, "principal_refractive_indices": [2.202, 2.266, 2.74], "birefringence": 0.538, "reflectance_below_the_gap": 0.172, "electronic_polarisability_Å3_per_formula_unit": 12.9, "static_permittivity_tensor": [[15.1, 0, 0], [0, 13.8, 0], [0, 0, 11.1]], "electronic_permittivity_tensor": [[4.85, 0, 0], [0, 5.14, 0], [0, 0, 7.51]], "born_charges_e": [{"site": "Cu", "mean": 0.62, "tensor": [[0.87, 0, 0], [0, 0.97, 0], [0, 0, 0.01]]}, {"site": "Cd", "mean": 2.82, "tensor": [[3.11, 0, 0], [0, 2.91, 0.68], [0, -0.45, 2.43]]}, {"site": "V", "mean": 4.0, "tensor": [[4.22, 0, 0], [0, 3.31, 0], [0, 0, 4.46]]}, {"site": "O1", "mean": -1.71, "tensor": [[-0.92, 0, 0], [0, -1.86, -0.75], [0, -1.78, -2.36]]}, {"site": "O2", "mean": -2.0, "tensor": [[-3.18, 0.91, 0], [0.85, -1.73, 0], [0, 0, -1.09]]}], "infrared_active_frequencies_cm-1": [43, 76, 95, 119, 155, 157, 171, 213, 235, 290, 342, 365, 404, 447, 707, 751, 804, 824], "permittivity_that_each_adds": [1.15, 0.16, 0.78, 0.1, 0.54, 1.65, 0.01, 1.12, 0.37, 0.01, 0.04, 0.06, 0.09, 0.15, 0.59, 0.15, 0.42, 0.11], "other_optical_frequencies_cm-1": [53, 74, 76, 96, 135, 164, 165, 190, 229, 264, 308, 326, 338, 381, 381, 417, 438, 673, 753, 822, 832], "highest_polar_longitudinal_frequency_cm-1": 870}, "ground_state": {"method": "r²SCAN", "program": "dft", "energy_above_hull_meV_per_atom": 27, "magnetic_order": "none"}, "notes_on_the_results": {"notes": ["The k-mesh may be coarse for the vibrations. It wasn't refined further, since a small error in their forces would change the static permittivity by under 4%.", "The least direct gap is only 1.27 eV in r²SCAN, whose gaps are usually too narrow, so the electronic permittivity and the figures that grow with it may be too large. In our tests r²SCAN's ε∞ was 7% above measurement in GaAs, but 29% in Cu₂O, whose band edge has d states.", "Of the 7.49 that the ions add to the mean permittivity, 1.65 comes from the vibration at 157 cm⁻¹ (kinetic energy 56% Cd, 29% O and 15% V), 1.15 from that at 43 cm⁻¹ (69% Cu, 15% O and 14% Cd) and 1.12 from that at 213 cm⁻¹ (67% O and 29% Cd). The polar vibrations' mean frequency, weighted by what each adds and taken over inverse squares, is 92 cm⁻¹.", "The lowest optical vibration's kinetic energy is 69% Cu, 15% O and 14% Cd, and the highest one's 69% O and 31% V.", "The structure's symmetry forbids piezoelectricity."]}, "run_times": {"this_property": ["r²SCAN DFPT Γ-point phonons, permittivity and Born charges with their ground state (14 atoms, 144 k-points, further k-points of its own for the field's response): 5.1 min on 4 vCPUs (Intel Xeon Platinum 8488C)."]}}